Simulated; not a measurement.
{"formula": "Na4Ga3Si3O12Br", "space_group": "P-43n", "property": "lattice thermal conductivity", "of": {"temperature_K": 300}, "method": {"name": "the phonons' Boltzmann equation with three-phonon, four-phonon and isotope scattering, and wave-like tunnelling between branches, on forces from r²SCAN", "program": "The DFT code, phono3py 4.13 and FourPhonon 1.3, with our own scripts for the force constants", "known_error": "In our test of r²SCAN near 300 K on 44 crystals that are bonded in three dimensions, it lay typically 13% above single crystals' measured values and 50% above polycrystals', and one in ten was off by a factor of 2."}, "notes": ["The crystal is taken as perfectly ordered, and any mixing of its elements on one kind of site, as in a solid solution, would usually lower the conductivity, and greatly if their masses differ widely.", "The conductivity is a mean over directions, for the perfect lattice as it is at 0 K, whether or not that survives to this temperature.", "The force constants were fitted to the forces in 32 randomly displaced supercells, with Born charges found by perturbation theory with r²SCAN.", "The strongest bonds set the cubic forces' share, which says little of a loosely held atom.", "The carriers' medians are weighted by the heat that each mode carries, and that of the free path needn't be the product of the other two. These medians follow whichever modes still carry the heat, so more scattering can raise them.", "Branches are counted from the lowest at each wavevector.", "The phonons' mesh has 125 wavevectors, and a listed mode's share of the heat is that of all its equivalent wavevectors together. The modes nearest Γ also stand for the longer waves that the mesh misses, so their shares, and those of the lowest frequencies, depend on the mesh. The four-phonon rates are sampled at random, so the lifetime and share of a mode that is scattered mostly that way can be far off.", "Tunnelling between branches is in the conductivity, and is left out of the shares of the heat and of the medians.", "Wavevectors q are in the reciprocal axes of the conventional cell.", "The remaining notes are on the crystal's structure and ground state.", "The gap in r²SCAN is typically 20 to 30% too narrow, by our tests."], "values": {"conductivity_W_per_m_K": 2.6, "isotopically_pure_conductivity_W_per_m_K": 2.6, "conductivity_in_100_nm_grains_W_per_m_K": 1.6, "frequency_below_which_heat_is_carried_in_100_nm_grains_cm-1": {"50%": 45, "90%": 134}, "percent_of_heat_by_the_lowest_three_branches_in_100_nm_grains": 59, "lattice_thermal_diffusivity_mm2_per_s": 1.4, "isochoric_heat_capacity_MJ_per_m3_K": 1.88, "heat_carriers": {"median_free_path_nm": 80, "median_speed_km_per_s": 2.5, "median_lifetime_ps": 19, "percent_of_heat_capacity_that_carries_half_the_heat": 0.31}, "frequency_below_which_heat_is_carried_cm-1": {"50%": 35, "90%": 89}, "percent_of_heat_by_frequency_cm-1": {"0 to 40": 59, "40 to 60": 20, "60 to 80": 9, "80 to 100": 4, "100 to 120": 1, "120 to 140": 1, "over 140": 5}, "percent_of_heat_by_branch": {"1": 36, "2": 24, "3": 14, "4": 1, "5": 5, "6": 1, "7 to 138": 20}, "modes_that_carry_the_most_heat": [{"branch": 1, "at": "q = (1/5, 1/5, 0)", "equivalent_wavevectors": 12, "frequency_cm-1": 26, "speed_km_per_s": 2.4, "lifetime_ps": 58, "percent_of_heat": 12.8}, {"branch": 1, "at": "q = (1/5, 0, 0)", "equivalent_wavevectors": 6, "frequency_cm-1": 22, "speed_km_per_s": 3.0, "lifetime_ps": 60, "percent_of_heat": 11.9}, {"branch": 2, "at": "q = (1/5, 0, 0)", "equivalent_wavevectors": 6, "frequency_cm-1": 22, "speed_km_per_s": 3.0, "lifetime_ps": 60, "percent_of_heat": 11.9}, {"branch": 3, "at": "q = (1/5, 0, 0)", "equivalent_wavevectors": 6, "frequency_cm-1": 40, "speed_km_per_s": 5.2, "lifetime_ps": 18, "percent_of_heat": 11.3}, {"branch": 2, "at": "q = (1/5, 1/5, 1/5)", "equivalent_wavevectors": 8, "frequency_cm-1": 34, "speed_km_per_s": 2.5, "lifetime_ps": 32, "percent_of_heat": 4.5}, {"branch": 1, "at": "q = (1/5, 1/5, 1/5)", "equivalent_wavevectors": 8, "frequency_cm-1": 34, "speed_km_per_s": 2.5, "lifetime_ps": 32, "percent_of_heat": 4.5}, {"branch": 5, "at": "q = (1/5, 1/5, 0)", "equivalent_wavevectors": 12, "frequency_cm-1": 56, "speed_km_per_s": 4.0, "lifetime_ps": 6.9, "percent_of_heat": 4.3}, {"branch": 1, "at": "q = (2/5, 1/5, 0)", "equivalent_wavevectors": 24, "frequency_cm-1": 42, "speed_km_per_s": 1.8, "lifetime_ps": 18, "percent_of_heat": 3.5}], "heat_capacity_weighted_anharmonic_linewidth_percent_of_frequency": 2.6, "cubic_forces_at_classical_thermal_displacements_percent_of_harmonic": 15, "four_phonon_percent_of_heat_carrying_phonons_scattering": 18, "tunnelling_percent_of_conductivity": 15}, "structure": {"cell": {"a": 9.001}, "sites": [["Na", "8e", 0.181, 0.181, 0.181], ["Ga", "6c", 0.25, 0.5, 0], ["Si", "6d", 0.25, 0, 0.5], ["O", "24i", 0.0696, 0.365, 0.6518], ["Br", "2a", 0, 0, 0]], "relaxed_in": "r²SCAN", "starting_structure": "a calculated one from the Materials Project"}, "ground_state": {"method": "r²SCAN", "program": "dft", "energy_above_hull_meV_per_atom": 0, "magnetic_order": "none"}, "notes_on_the_results": {"notes": ["The conductivity would be 25% higher without four-phonon scattering, and unchanged in the relaxation-time approximation.", "Our own correction for the longest sound waves, which phono3py's mesh samples poorly, gives 21% of the conductivity.", "The grains' walls are taken to scatter every phonon. The conductivity in grains includes 0.38 W/(m K) of tunnelling, which was calculated again with the walls' scattering added to the modes' widths.", "Tunnelling isn't calculated again for the mean values without four-phonon scattering and with one isotope of each element, but is held at 0.38 W/(m K).", "By the fitted force constants, the lowest optical mode at Γ is 54 cm⁻¹, with 78% of its kinetic energy on Br and 17% on Na; and the lowest mode of the waves that double the cell, at M, is 40 cm⁻¹, with 52% of its kinetic energy on Br, 16% on O, 16% on Na and 10% on Ga. A mode can be low because its atoms are heavy, so these shares needn't show which atom is held most loosely.", "A separate calculation of its harmonic spectrum, by frozen waves, found no imaginary mode at its own wavevectors."]}, "run_times": {"this_property": ["Drawing of randomly displaced supercells: 3 s on 4 vCPUs (AMD EPYC).", "r²SCAN single point, 36 runs: from 10 s (138 atoms, 1 k-point) to 77 s (230 atoms, 4 k-points) on 16 vCPUs (AMD EPYC), summing to 15 min.", "r²SCAN DFPT permittivity and Born charges with their ground state (46 atoms, 3×3×3 k-mesh, further k-points of its own for the field's response): 32 s on 16 vCPUs (AMD EPYC).", "phono3py and FourPhonon, phonon Boltzmann transport with three-phonon scattering and randomly sampled four-phonon processes, after a fit of force constants to given forces (46 atoms, 125 three-phonon q-points): 3.5 min on 16 vCPUs (AMD EPYC).", "Together these used 5.2 vCPU-hours."]}}